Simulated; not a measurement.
{"stack_from_the_bottom_up": "Ir(111) | about 7.5 Cl atoms per nm² | Ir(111)", "subject": "The electrical resistance and the adhesion of a join that holds foreign atoms, such as an etch, a precursor or the air leaves, as at the floor of a via in a chip's wiring.", "series": ["Conductors on both sides of about 7.5 Cl atoms per nm² (what changes is the conductor)", "Cl between two crystals of Ir(111) (what changes is its amount)", "About 7.5 foreign atoms per nm² between two crystals of Ir(111) (what changes is their element)"], "method": {"structure": "Plane-wave PAW r²SCAN in our DFT code, at 0 K, with a smooth cutoff centred on 570 eV and no spin–orbit coupling. The slab has 97 atoms and 58 Å², with vacuum beyond it and a dipole correction. Its crystals share one plane lattice, at which each bulk was relaxed along the normal. Each lead's outer planes keep that bulk's spacing, and the upper ones move as one block. The rest was relaxed with 12 k-points in the plane and 0.2 eV of Gaussian smearing, without spin.", "search": "The learned potentials PET-MAD-XS and PET-MAD proposed forms, in 1,575 relaxations and short anneals. Those varied each crystal's translation and twin, the foreign atoms' places, and the number of each lead's atoms at its face (by whole formula units), which come from or go to its bulk. 4 of 4 independent searches ended within 0.01 J/m² of PET-MAD's lowest. r²SCAN relaxed 15 forms, and the lowest that kept both leads' crystals whole is given. The faces, their orientation and the repeat were chosen, and the foreign atoms were kept at the join and from forming a gas's molecules, so their loss wasn't tried.", "resistance": "Landauer transmission at zero bias between two semi-infinite perfect crystals, from plane-wave PAW DFT in our DFT code, in r²SCAN, PBEsol, LAK (the meta-GGA of Lebeda, Aschebrock and Kümmel) and PBEsol+SOC (with spin–orbit coupling), all on one structure. The junction's potential comes from a slab of 187 atoms, with about 15 Å or more of each crystal, k-points that span 38 Å or more, a Gaussian smearing of 0.1 eV and no search for lower electronic states. Each crystal's potential comes from a bulk run of its own. The plane waves fade out smoothly around 570 eV in r²SCAN, 390 eV in PBEsol, 570 eV in LAK and 390 eV in PBEsol+SOC. The conductance per area, G, is averaged over the electrons' energies at 300 K, with the atoms at rest, and is summed over 100 inequivalent k-points in r²SCAN, on a fixed mesh of 14×14. With G₁ and G₂ the perfect crystals' ballistic conductances, the specific resistance is 1/G − (1/G₁ + 1/G₂)/2, a formula that takes the arriving electrons' directions to be randomised. 1 fΩ m² is 10⁻¹⁵ Ω m².", "adhesion": "The work of separation is the least that was found for a cut at the join, with the foreign atoms free to take any place on either face, so a fast crack may need more. The leads' atoms only relax after each such move, though that can rebuild a face. None comes from or goes to the bulk on parting, so the faces keep any vacancies of the join. The potentials relaxed 817 partings, and r²SCAN their best 6. Those came from two independent searches, whose works agreed within 0.01 J/m². They tried other places for the foreign atoms only in cuts that ran among them or within about a plane of the nearest, though then from any depth, and only relaxed the other cuts. Each half keeps the stack's plane lattice, and was shaken and relaxed by r²SCAN, with no other search for reconstructions. The energies are single points with 28 k-points and 0.15 eV of smearing, extrapolated to none, each with a search for lower electronic states, which tries other magnetic orders in r²SCAN only. PBEsol and RPBE use r²SCAN's structures, scaled evenly to their own mean volume of the two leads."}, "checks_and_errors": {"resistance": "This method missed its lab check. On sharp joins of 27 pairs of elemental metals, the main method differed from the resistances measured in cold, mostly sputtered multilayers by a factor of 1.8 on average, with 16 too high, and several off by over threefold. A magnet counted by a quarter of the sum of its two spins' resistances. Without the 4 pairs that mix most in those samples the mean factor was 1.6. Where two pairs' measurements differ by over 75%, it ordered them rightly 83% of the time. Through a layer of h-BN it was many orders of magnitude under the one measurement, whose transferred sheet may not have been in clean contact. We found no usable measurement for a conducting liner, a residue or a compound's join. As a second code, SIESTA with TBtrans repeated 88 of our smaller junctions in PBEsol, on the same structures and by the same formula. Of those, 53 had a liner or residue, and 81 were drawn at random. It gave no result on 2 more. It hadn't finished 2 more. Our DFT code's whole resistance differed from SIESTA's by a median 1.9%, and by at most 17%.", "adhesion": "Works of adhesion missed our lab check, on 12 similar pairs, nearly all with Cu. Clean cells at 0 K differed from the measurements, most of which were made hot, by 99% of their size on average (10 too high).", "our_tests_of_these_stacks": "In 12 stacks, longer leads with refined k-points moved the resistance by under 4%, but by 9% through graphene. In eight, denser k-points moved the work by under 1%. The structure is far less sure. Nearly tied forms have differed twofold in resistance. In ten such joins a repeat of 1.6 to 2 times the area, with nearly the same amount, changed the resistance by a median 11% and by up to 33%. It changed the work by a median 11% and by up to 43%, except that the weakest join's doubled. Those changes include any misses of the searches. In 12 drawn at random, a search of twice the effort from another seed ended over 0.01 J/m² lower twice and higher twice, by up to 0.09 J/m² (about 4% of a typical work). ", "limits": "A join with foreign atoms is in the lowest form that was found with the conductors' faces free to rearrange, and not as a process would leave it. Leads of one conductor are aligned or twinned, so their clean join has no ordinary grain boundary and little or no resistance, whereas two conductors' has its own. The repeat is too small for wide islands. Semilocal functionals can make an oxide or a halide conduct too well."}, "layers_in_r²SCAN": {"lower Ir": {"crystal": "fcc", "surface_cells": 9, "principal_strains_in_the_plane_percent": [0.0, 0.0], "strain_along_the_normal_percent": 0.0}, "Cl": {"atoms": {"Cl": 4}, "atoms_per_nm2": 6.9, "range_of_their_heights_A": 0.55}, "upper Ir": {"crystal": "fcc", "surface_cells": 9, "principal_strains_in_the_plane_percent": [0.0, 0.0], "strain_along_the_normal_percent": 0.0, "least_angle_between_its_closest_rows_and_those_of_the_crystal_below_deg": 0, "orientation": "the lower lead's"}, "the_conductor's_atoms_at_the_join_beyond_two_perfect_faces": 3}, "resistance": {"by_method": {"r²SCAN": {"specific_resistance_fOhm_m2": 0.951, "conductance_per_fOhm_m2": 0.6761, "perfect_crystal's_ballistic_conductance_per_fOhm_m2": 1.9, "percent_of_channels_reflected": 64.3, "change_in_the_resistance_on_every_other_k_point_percent": 4.1}, "PBEsol": {"specific_resistance_fOhm_m2": 0.86, "conductance_per_fOhm_m2": 0.7204, "perfect_crystal's_ballistic_conductance_per_fOhm_m2": 1.9, "percent_of_channels_reflected": 62.0, "change_in_the_resistance_on_every_other_k_point_percent": 3.7}, "LAK": {"specific_resistance_fOhm_m2": 1.06, "conductance_per_fOhm_m2": 0.6268, "perfect_crystal's_ballistic_conductance_per_fOhm_m2": 1.86, "percent_of_channels_reflected": 66.3, "change_in_the_resistance_on_every_other_k_point_percent": 3.7}, "PBEsol+SOC": {"specific_resistance_fOhm_m2": 0.897, "conductance_per_fOhm_m2": 0.69, "perfect_crystal's_ballistic_conductance_per_fOhm_m2": 1.81, "percent_of_channels_reflected": 61.9, "change_in_the_resistance_on_every_other_k_point_percent": 1.6}}, "range_across_methods_as_percent_of_their_mean": 21.0, "what_it_adds_to_a_via_of_10_by_10_nm_in_r²SCAN_ohm": 9.51}, "adhesion": {"the weakest cut": {"work_of_separation_J_m2": {"r²SCAN": 1.52, "PBEsol": 1.82, "RPBE": 0.63}, "Cl_atoms_on_each_half": {"lower": 3, "upper": 1}, "outer_layers_of_each_relaxed_half_ending_at_its_face": {"lower": "9 Ir / 3 Ir / 3 Cl", "upper": "9 Ir / 9 Ir / 1 Cl"}, "work_functions_of_the_parted_faces_in_r²SCAN_eV": {"lower half": 6.2, "upper half": 5.24}}}, "other_low_forms": [{"upper_lead's_orientation": "turned by 180° about the normal from the given form's", "r²SCAN_energy_over_the_given_form_J_m2": 0.02, "r²SCAN_specific_resistance_fOhm_m2": 0.935}, {"upper_lead's_orientation": "turned by 180° about the normal from the given form's", "r²SCAN_energy_over_the_given_form_J_m2": 0.041, "r²SCAN_specific_resistance_fOhm_m2": 0.824}], "with_copper_for_comparison": {"Cu(111) | about 7.5 Cl atoms per nm² | Cu(111)": {"specific_resistance_fOhm_m2": {"r²SCAN": 3.69, "PBEsol": 2.92, "LAK": 4.34}, "work_of_separation_J_m2": {"r²SCAN": 0.26, "PBEsol": 0.26}}}, "bonds_and_charges_in_r²SCAN": {"Cl": {"its_atoms": {"Cl": {"atoms": 4, "mean_bader_charge_e": -0.38}}, "their_neighbours": {"Cl-Cl": {"shortest_A": 3.04}, "Cl-Ir": {"shortest_A": 2.4, "within_2.92_A": {"for_each_atom": 3.0, "mean_A": 2.42}}}, "the_leads'_atoms_that_it_touches_beyond_that_range": {"Ir": {"atoms": 12, "mean_bader_charge_e": 0.09}}}, "the leads' deeper relaxed planes": {"lower Ir": {"Ir": {"atoms": 18, "mean_bader_charge_e": 0.02}}, "upper Ir": {"Ir": {"atoms": 18, "mean_bader_charge_e": 0.02}}}, "net_bader_charge_e_per_nm2": {"Cl": -2.6}}, "notes": ["From the bottom up, the repeat's layers of atoms around the Cl are 9 Ir / 9 Ir / 1 Cl / 3 Cl + 3 Ir / 9 Ir, with 2.2, 1.8, 0.6 and 2.3 Å between their mean heights. The plane there that the fewest bonds between the leads' atoms cross has 29% as many as in the lower crystal, counting a bond as fading from 2.8 to 3.13 Å.", "r²SCAN found moments of up to 0.7 μB in the lower half, counting the slab's far faces.", "RPBE found moments of up to 0.3 μB in the lower half, counting the slab's far faces."], "structure": {"about": "The relaxed slab. Its first 18 atoms and its next 18 are perfect crystal, which the lower and the upper lead continue.", "cell_A": [[8.1564, 0.0, 0.0], [-4.0782, 7.0637, 0.0], [0.0, 0.0, 36.0]], "atoms_A": [["Ir", 2.719, 3.139, 8.72], ["Ir", 1.359, 5.494, 8.72], ["Ir", 4.078, 0.785, 8.72], ["Ir", 5.438, 3.139, 8.72], ["Ir", 4.078, 5.494, 8.72], ["Ir", 6.797, 0.785, 8.72], ["Ir", 0.0, 3.139, 8.72], ["Ir", -1.359, 5.494, 8.72], ["Ir", 1.359, 0.785, 8.72], ["Ir", 1.359, 3.924, 6.5], ["Ir", 0.0, 6.279, 6.5], ["Ir", 2.719, 1.57, 6.5], ["Ir", 4.078, 3.924, 6.5], ["Ir", 2.719, 6.279, 6.5], ["Ir", 5.438, 1.57, 6.5], ["Ir", -1.359, 3.924, 6.5], ["Ir", -2.719, 6.279, 6.5], ["Ir", 0.0, 1.57, 6.5], ["Ir", 1.354, 0.78, 26.604], ["Ir", -0.005, 3.134, 26.604], ["Ir", -1.364, 5.489, 26.604], ["Ir", 4.073, 0.78, 26.604], ["Ir", 2.714, 3.134, 26.604], ["Ir", 1.354, 5.489, 26.604], ["Ir", 6.792, 0.78, 26.604], ["Ir", 5.433, 3.134, 26.604], ["Ir", 4.073, 5.489, 26.604], ["Ir", 2.714, -0.005, 28.824], ["Ir", 1.354, 2.349, 28.824], ["Ir", -0.005, 4.704, 28.824], ["Ir", 5.433, -0.005, 28.824], ["Ir", 4.073, 2.349, 28.824], ["Ir", 2.714, 4.704, 28.824], ["Ir", -0.005, -0.005, 28.824], ["Ir", -1.364, 2.349, 28.824], ["Ir", -2.724, 4.704, 28.824], ["Ir", 6.807, 0.787, 15.37], ["Ir", 5.431, 3.137, 15.31], ["Ir", 4.062, 5.503, 15.372], ["Ir", 1.353, 0.767, 15.373], ["Ir", -0.015, 3.049, 15.349], ["Ir", -1.434, 5.542, 15.349], ["Ir", 4.075, 0.784, 15.309], ["Ir", 2.716, 3.135, 15.309], ["Ir", 1.434, 5.526, 15.349], ["Ir", 5.434, 1.569, 13.152], ["Ir", 4.074, 3.923, 13.152], ["Ir", 2.705, 6.276, 13.152], ["Ir", 0.002, 1.578, 13.153], ["Ir", -1.356, 3.923, 13.133], ["Ir", -2.716, 6.269, 13.153], ["Ir", 2.716, 1.566, 13.152], ["Ir", 1.353, 3.928, 13.133], ["Ir", -0.006, 6.271, 13.132], ["Ir", 4.076, 2.355, 10.916], ["Ir", 2.72, 4.715, 10.929], ["Ir", 5.436, -0.003, 10.923], ["Ir", -1.357, 2.348, 10.929], ["Ir", -2.719, 4.707, 10.923], ["Ir", -0.002, -0.001, 10.908], ["Ir", 1.357, 2.353, 10.922], ["Ir", -0.003, 4.708, 10.927], ["Ir", 2.71, -0.001, 10.929], ["Ir", 5.457, 3.136, 20.006], ["Ir", 4.055, 5.495, 19.946], ["Ir", 6.812, 0.8, 19.944], ["Ir", 0.0, 3.116, 19.996], ["Ir", -1.38, 5.498, 19.996], ["Ir", 1.366, 0.76, 19.947], ["Ir", 2.707, 3.155, 20.008], ["Ir", 1.375, 5.502, 19.996], ["Ir", 4.066, 0.763, 20.008], ["Ir", -1.358, 2.356, 22.175], ["Ir", 5.427, 4.706, 22.188], ["Ir", -0.003, -0.003, 22.191], ["Ir", 1.361, 2.343, 22.188], ["Ir", -0.003, 4.706, 22.157], ["Ir", -1.359, 7.054, 22.176], ["Ir", 4.076, 2.351, 22.159], ["Ir", 2.709, 4.704, 22.176], ["Ir", 5.44, 0.003, 22.188], ["Ir", -0.001, 1.565, 24.393], ["Ir", -1.363, 3.926, 24.42], ["Ir", -2.725, 6.272, 24.393], ["Ir", 2.714, 1.559, 24.388], ["Ir", 1.35, 3.918, 24.419], ["Ir", 0.001, 6.27, 24.419], ["Ir", 5.439, 1.568, 24.387], ["Ir", 4.07, 3.923, 24.387], ["Ir", 2.714, 6.277, 24.393], ["Cl", 5.358, 3.657, 17.665], ["Cl", 4.564, 0.588, 17.665], ["Cl", -0.002, 4.706, 17.116], ["Cl", 2.303, 2.81, 17.665], ["Ir", 0.238, 1.472, 17.69], ["Ir", -2.924, 6.115, 17.688], ["Ir", 2.676, 6.531, 17.686]]}, "run_times": ["r²SCAN relaxation of a bulk crystal, in our DFT code (1 atoms): 6 s on 8 vCPUs (AMD EPYC).", "r²SCAN relaxation of the bulk crystals on their common plane lattice, in our DFT code (1 atoms): 10 s on 8 vCPUs (AMD EPYC).", "search for the stack's forms with the learned potentials PET-MAD-XS and PET-MAD, 4 runs (97 atoms): 1,955 to 4,708 s each on 16 vCPUs (AMD EPYC, Intel Xeon).", "r²SCAN relaxation of the stack, in our DFT code, 14 runs (94 to 98 atoms): 21 to 52 s each on one H200.", "r²SCAN single point of a strained bulk crystal, in our DFT code (1 atoms): 11 s on 8 vCPUs (AMD EPYC).", "r²SCAN relaxation of the stack, in our DFT code (97 atoms): 23 s on one H100.", "r²SCAN single point, in our DFT code, 5 runs (46 to 97 atoms): 45 to 68 s each on one H200.", "r²SCAN single point, in our DFT code (97 atoms): 79 s on one H100.", "search for the weakest cut with the learned potentials PET-MAD-XS and PET-MAD, 2 runs (97 atoms): 210 to 263 s each on 16 vCPUs (AMD EPYC).", "r²SCAN relaxation of one of the parted halves, in our DFT code, 13 runs (45 to 52 atoms): 9 to 18 s each on one H200.", "PBEsol relaxation of a bulk crystal, in our DFT code (1 atoms): 5 s on 8 vCPUs (AMD EPYC).", "PBEsol single point, in our DFT code, 3 runs (46 to 97 atoms): 19 to 29 s each on one H200.", "RPBE relaxation of a bulk crystal, in our DFT code (1 atoms): 5 s on 8 vCPUs (AMD EPYC).", "RPBE single point, in our DFT code, 3 runs (46 to 97 atoms): 19 to 31 s each on one H200.", "r²SCAN transmission in our DFT code, 3 runs (187 atoms): 106 to 114 s each on one H200.", "PBEsol transmission in our DFT code (187 atoms): 75 s on one H200.", "LAK transmission in our DFT code (187 atoms): 113 s on one H200.", "PBEsol+SOC transmission in our DFT code (187 atoms): 334 s on one H200."]}